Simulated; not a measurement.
{"film": "amorphous In–Sn oxide (In:Sn = 5:1)", "defect": "one added H", "series": "Added H atoms in amorphous In–Sn oxide (In:Sn = 5:1), from site to site", "method": "Plane-wave PAW DFT in our DFT code, at the one k-point (¼, ¼, ¼) and at the film's own fixed lattice. r²SCAN found the structures, with the middle of a smooth cutoff at 330 eV in the searches and then at 540 eV. HSE06, DD-PBE0 and HISS are single points at those structures, at 510 eV. DD-PBE0 has 1/ε∞ = 0.242 of exact exchange, by the film's calculated ε∞, and HISS is a double range-separated hybrid. An even number of electrons was relaxed without spin, and then tested for a lower magnetic state in r²SCAN, but in the hybrids only at saddles with a narrow gap. \"HSE06, relaxed\" is no single point, but has each structure converged again in HSE06. At each charge DFT relaxed starting structures about the site, and for a full shell that stayed there a learned potential proposed more. The lowest form at the site was taken, which needn't be the lowest in the cell. Where hops were searched, it then settled, step by step, into any lower minimum that it reaches with its electrons kept, either over less than 0.2 eV or, if that minimum is no hop away, by a way no higher than its lowest hop. Values are for the settled form unless they say otherwise. H was searched throughout one sphere, of radius 3.5 Å about an O, so its forms lie at different places. At +1 it's a hydroxyl. At −1 it was searched as H⁻ on metal, and separately as a hydroxyl beside two electrons that metals trap within 4.2 Å of the H, and a level takes the lower of those in each method unless it says otherwise. That second search mostly began by drawing two metals together as the O between them made way, or by making room for a lone pair on any Sn, Sb or Ge. It had no learned potential, hops or settling, so how fast its form arises is unknown, and charge 0 wasn't started from it. A hop moves an O or H by over 1.5 Å to another site, or changes what an H is bonded to. It keeps any trapped electrons at every minimum and saddle on its way, and in r²SCAN has a barrier back of at least 0.15 eV. Its barrier is r²SCAN's highest saddle over the start, with no zero-point energy or correction for images. Where it has several, those within 0.1 eV of that one were tested too, and some lower ones, as where its prefactor is large. Its rate adds the waiting time over any of them that lengthens the wait by a quarter or more in some method. An untested one may still be the slowest. A rate is along that one way, and counts no time in any minimum but the start. A hop's end may fall further. A single hop may be undone, so these aren't the activation energies of diffusion. Climbing-image nudged elastic bands (NEBs) ran towards the likeliest neighbouring minima. A saddle was sought at each hump, and any that converged was relaxed down both sides, until saddles, or NEBs with no hump, joined the two ends, or a few rounds had run. The lowest hops found are given, with each sort of end in turn. Rates are from harmonic transition-state theory with quantum modes and no thermal expansion, times Skodje and Truhlar's tunnelling factor for a parabolic barrier. A prefactor is one saddle's rate divided by exp(−barrier/kT), so it includes the zero-point energy, which the barrier leaves out. Every method's rate has r²SCAN's prefactor, in which any other mode within 15 cm⁻¹ of zero counts as 15. The modes are the whole cell's, at the lower cutoff. Structures and charges are r²SCAN's. A metal counts as bonded to O and to H within 2.65 and 2.45 Å for In and 2.6 and 2.35 Å for Sn. A bond to O is broken or made if it passes that by 0.15 Å on both sides. Coordinates are in Å from the O, the vacant site, the H or the middle of two H.", "film's_making": "The film is modelled by 6 cubic and periodic cells of 155 atoms, with no surface and no hydrogen of their own. They're fully oxidised (In at +3, Sn at +4), so no cation dopes them, and they have no carriers. A learned potential cooled each from a melt, at 30 K/ps from 1,900 to 700 K, at no pressure. Its cations began mixed at random, and cells so small can't show whether they would separate. 3 more of this film's cells were dropped for beginning to crystallise. r²SCAN relaxed the cells to zero pressure, though a cube keeps a shear stress, mostly of 1 to 2 GPa, and aged them: it put a vacancy (neutral, and +2) or a proton at each O, or a hydride beside each metal atom, relaxed, undid that and relaxed again, and kept forms that were over 0.04 eV lower with no O–O or metal–metal bond. A wider search can still find lower ones. A sputtered or ALD film isn't made so, and its structure may differ.", "known_errors": "A random sample of defects was repeated, across some tens of amorphous oxides of In or Sn with various other cations. At the same structures, 55 r²SCAN barriers differed in VASP by 0.04 eV (root mean square; 5% of their mean). Against the RPA at the same structures, 227 barriers differed by 14% of their mean in r²SCAN, 8% in HSE06, 7% in DD-PBE0 and 18% in HISS (root mean squares). On average r²SCAN's were 7% lower, and HISS's 7% higher. The following tests are of the same methods in amorphous In–Ga–Zn oxides, and not in this film. At 34 sites r²SCAN's search was repeated with twice the effort and another seed. Of their 50 lowest barriers, 37 stayed within 0.05 eV. The rest moved by a median of 24%, and three several-fold, mostly as the defect began in another form. At the full cutoff and with opposite finite differences, 12 hops' r²SCAN prefactors moved by 0.08 of a decade (root mean square; 20%), but the harmonic approximation itself wasn't tested. Converged again in cells eight times as large, in r²SCAN at the lower cutoff, 61 barriers moved by 0.10 eV (root mean square; 12% of their mean), and most where the defect rearranges the film widely. Nine more had saddles whose filled level lay over r²SCAN's conduction edge or within 0.3 eV of it, and at least four of those ionised. Even with their electrons kept at the defect, the nine fell by 25% on average (17% in HSE06 at those structures), and two by over 75%. ", "lab_check": "Nothing that this method gives for defects in this film has been checked against measurements. Against six measured amorphous oxides with Sn or Mg, HSE06's gaps were on average 31% too narrow, and HISS's and DD-PBE0's 12 and 15% off (root mean squares). What follows is of the same method in oxides of In, Ga and Zn alone. We found no measurement of single hops in a film, or of H⁻'s, so only H⁺'s long-range diffusion was tested. For H⁺ in crystalline In₂O₃, HSE06's diffusivity at 450 °C was 6 times the measured one, within our bar of 30 times, but its activation energy was 44% (0.21 eV) too high, which misses our bar of 25%. In amorphous InGaZnO₄, HSE06's diffusivity (a geometric mean of eight cells) was off from four measured ones by a factor of 12 (from the logarithms' root mean square), within the bar of 30, being about 12 times too low at 100 °C and 19 times too high at 400. Its activation energy was 54% (0.44 eV) over the slope through those four, which misses the bar of 25%, and the other methods' were 46 to 68% over. The search was widened after the first comparison, in which HSE06 had a factor of 14 and 61%. The four are from one study, by way of a later paper's figure, of films rich in H whose ratio we took to be 1:1:1, and don't lie on one line: deuterium's slope up to 200 °C is 0.89 eV, and H's from 300 °C is 1.29. In crystalline ZnO, where we set no bar as measured slopes disagree, HSE06's diffusivity at 300 °C was about 85 times two measured ones, which traps may lower. Models of films' anneals and transistors' drift that were built on like calculations have missed their tests against measurements.", "cell": {"atoms": "In50 Sn10 O95", "side_Å": 12.69, "film's_density_g/cm³": 6.92}, "site": "cell 3, site 115, an O that was chosen at random, apart from its cell's others", "charges": [{"charge": "+1", "start": {"hydrogen_is": "a hydroxyl", "hydrogen": [{"nearest_O_Å": 0.975, "next_O_Å": 1.88, "between_those_O_Å": 2.75, "nearest_O's_metals": "In at 2.17 Å (6 O), In at 2.25 Å (6 O), In at 2.35 Å (6 O)", "Bader_charge_e": 0.6}]}, "search": "17 relaxations at neighbouring places, 31 NEBs and 34 saddles", "hops": [{"hop": "the proton moves to another O", "saddles_on_the_way": 3, "at_the_highest": "H turns on its O", "H_moves_Å": [3.31], "film's_change": {"furthest_move": "In by 0.95 Å", "move_over_0.5_Å": "2 In and 2 O", "bonds_broken": "4 In–O", "bonds_made": "6 In–O"}, "saddle": {"its_unstable_mode_moves_most": "H", "hydrogen": [{"nearest_O_Å": 0.97, "next_O_Å": 1.78, "between_those_O_Å": 2.65, "nearest_O's_metals": "In at 2.18 Å (6 O), In at 2.30 Å (6 O), In at 2.36 Å (6 O)", "Bader_charge_e": 0.58}], "atoms_within_3.5_Å_of_the_moving_H_xyz": "H 0.00 0.00 0.00; O -0.27 -0.37 0.86; O 0.08 -0.20 -1.77; O 0.51 2.19 -0.53; In -1.29 1.30 -1.44; In 1.92 0.73 -1.29; In 1.18 -2.22 0.73; O 2.37 -1.33 -0.77; In 0.52 0.35 2.76; In -2.40 -1.25 0.86; O -2.50 -0.71 -1.37; O -2.46 1.72 0.20; O 2.18 -0.82 2.05; O -0.77 -2.72 1.49; Sn -1.06 -1.61 -2.70; O -2.23 0.18 2.58; O -0.33 2.34 2.51", "imaginary_wavenumber_cm⁻¹": 335}, "end": {"hydrogen_is": "a hydroxyl", "hydrogen": [{"nearest_O_Å": 0.964, "next_O_Å": 2.35, "between_those_O_Å": 2.88, "nearest_O's_metals": "In at 2.24 Å (6 O), In at 2.25 Å (7 O), In at 2.31 Å (6 O)", "Bader_charge_e": 0.54}]}, "end_over_the_start_eV": {"r²SCAN": 0.78, "HSE06": 0.84, "DD-PBE0": 0.83, "HISS": 0.9, "HSE06, relaxed": 0.81}, "barrier_eV": {"r²SCAN": 0.98, "HSE06": 0.99, "DD-PBE0": 0.99, "HISS": 1.03, "HSE06, relaxed": 0.98}, "barrier's_range_across_methods": {"eV": 0.05, "percent_of_their_mean": 5}, "zero-point_change_eV": -0.04, "rates": {"100 °C": {"prefactor_THz": 41.0, "log10_of_the_rate_per_second": {"r²SCAN": 0.4, "HSE06": 0.3, "DD-PBE0": 0.2, "HISS": -0.2, "HSE06, relaxed": 0.3}, "range_in_decades": 0.6, "H's_rate_over_D's": 1.4}, "250 °C": {"prefactor_THz": 37.0, "log10_of_the_rate_per_second": {"r²SCAN": 4.1, "HSE06": 4.0, "DD-PBE0": 4.0, "HISS": 3.7, "HSE06, relaxed": 4.1}, "range_in_decades": 0.4, "H's_rate_over_D's": 1.3}, "400 °C": {"prefactor_THz": 36.0, "log10_of_the_rate_per_second": {"r²SCAN": 6.2, "HSE06": 6.2, "DD-PBE0": 6.2, "HISS": 5.9, "HSE06, relaxed": 6.2}, "range_in_decades": 0.3, "H's_rate_over_D's": 1.3}}}, {"hop": "the proton moves to another O", "saddles_on_the_way": 2, "H_moves_Å": [2.52], "film's_change": {"furthest_move": "In by 1.23 Å", "move_over_0.5_Å": "2 In and 2 O", "bonds_broken": "4 In–O", "bonds_made": "4 In–O"}, "saddle": {"its_unstable_mode_moves_most": "H", "hydrogen": [{"nearest_O_Å": 1.203, "next_O_Å": 1.29, "between_those_O_Å": 2.48, "nearest_O's_metals": "In at 2.17 Å (5 O), In at 2.27 Å (6 O), In at 2.32 Å (6 O)", "Bader_charge_e": 0.61}], "atoms_within_3.5_Å_of_the_moving_H_xyz": "H 0.00 0.00 0.00; O 0.65 -0.86 -0.53; O -0.52 1.02 0.60; In 1.05 2.02 -0.40; O -2.10 -0.10 -1.25; In -0.79 -1.61 -1.96; O 1.83 1.24 1.49; In 1.08 -2.08 1.33; In 0.14 1.23 2.65; In -2.51 1.49 0.29; O 0.22 -0.88 2.83; O 0.27 1.80 -2.37; In 2.61 -1.27 -1.71", "imaginary_wavenumber_cm⁻¹": 1048}, "end": {"hydrogen_is": "a hydroxyl", "hydrogen": [{"nearest_O_Å": 0.974, "next_O_Å": 2.12, "between_those_O_Å": 2.83, "nearest_O's_metals": "In at 2.11 Å (5 O), In at 2.14 Å (5 O), In at 2.50 Å (6 O)", "Bader_charge_e": 0.6}]}, "end_over_the_start_eV": {"r²SCAN": 0.87, "HSE06": 0.89, "DD-PBE0": 0.89, "HISS": 0.92, "HSE06, relaxed": 0.85}, "barrier_eV": {"r²SCAN": 1.13, "HSE06": 1.12, "DD-PBE0": 1.13, "HISS": 1.19, "HSE06, relaxed": 1.13}, "barrier's_range_across_methods": {"eV": 0.06, "percent_of_their_mean": 6}, "zero-point_change_eV": -0.12, "other_saddles_that_slow_it": [{"over_r²SCAN's_highest_eV": {"r²SCAN": -0.04, "HSE06": -0.11, "DD-PBE0": -0.11, "HISS": -0.24}, "imaginary_wavenumber_cm⁻¹": 107, "zero-point_change_eV": -0.01, "prefactor_THz": {"100 °C": 9.7, "250 °C": 9.8, "400 °C": 9.8}}], "rates": {"100 °C": {"prefactor_THz": 170.0, "log10_of_the_rate_per_second": {"r²SCAN": -1.8, "HSE06": -1.1, "DD-PBE0": -1.2, "HISS": -1.8, "HSE06, relaxed": -1.3}, "range_in_decades": 0.7, "H's_rate_over_D's": 1.5}, "250 °C": {"prefactor_THz": 60.0, "log10_of_the_rate_per_second": {"r²SCAN": 2.4, "HSE06": 2.8, "DD-PBE0": 2.7, "HISS": 2.3, "HSE06, relaxed": 2.7}, "range_in_decades": 0.5, "H's_rate_over_D's": 1.5}, "400 °C": {"prefactor_THz": 34.0, "log10_of_the_rate_per_second": {"r²SCAN": 4.7, "HSE06": 4.9, "DD-PBE0": 4.9, "HISS": 4.6, "HSE06, relaxed": 4.9}, "range_in_decades": 0.3, "H's_rate_over_D's": 1.5}}, "notes": ["Its rates, and H's over D's (in r²SCAN), count the other saddle given too, while the barrier and the prefactor beside them are those of r²SCAN's highest alone. A height over it is from single points at both saddles, as the search left them, with spin tested only at a narrow gap. Relaxed HSE06 takes HSE06's."]}, {"hop": "the proton moves to another O", "saddles_on_the_way": 1, "H_moves_Å": [2.88], "film's_change": {"furthest_move": "In by 0.50 Å", "bonds_broken": "1 In–O", "bonds_made": "1 In–O"}, "saddle": {"its_unstable_mode_moves_most": "H", "hydrogen": [{"nearest_O_Å": 1.239, "next_O_Å": 1.27, "between_those_O_Å": 2.48, "nearest_O's_metals": "In at 2.19 Å (6 O), In at 2.28 Å (6 O), In at 2.39 Å (6 O), In at 2.56 Å (6 O)", "Bader_charge_e": 0.58}], "atoms_within_3.5_Å_of_the_moving_H_xyz": "H 0.00 0.00 0.00; O -0.98 -0.68 0.32; O 0.71 0.88 -0.58; In -1.19 0.85 -1.51; O 1.59 -1.60 0.60; In 1.75 1.21 1.23; In 0.17 -2.34 -0.75; O -0.18 -0.96 -2.36; O 0.09 1.14 2.42; In -1.85 1.09 1.95; O -2.38 1.71 0.04; In -2.87 -1.73 -0.07; O -2.93 -0.44 -1.86", "imaginary_wavenumber_cm⁻¹": 1308}, "end": {"hydrogen_is": "a hydroxyl", "hydrogen": [{"nearest_O_Å": 0.974, "next_O_Å": 1.87, "between_those_O_Å": 2.64, "nearest_O's_metals": "In at 2.22 Å (6 O), In at 2.23 Å (6 O), In at 2.32 Å (6 O)", "Bader_charge_e": 0.57}]}, "end_over_the_start_eV": {"r²SCAN": 0.14, "HSE06": 0.14, "DD-PBE0": 0.15, "HISS": 0.17, "HSE06, relaxed": 0.15}, "barrier_eV": {"r²SCAN": 1.27, "HSE06": 1.32, "DD-PBE0": 1.32, "HISS": 1.44, "HSE06, relaxed": 1.3}, "barrier's_range_across_methods": {"eV": 0.17, "percent_of_their_mean": 13}, "zero-point_change_eV": -0.13, "rates": {"100 °C": {"prefactor_THz": 4000.0, "log10_of_the_rate_per_second": {"r²SCAN": -1.5, "HSE06": -2.2, "DD-PBE0": -2.2, "HISS": -3.8, "HSE06, relaxed": -2.0}, "range_in_decades": 2.3, "H's_rate_over_D's": 8.0}, "250 °C": {"prefactor_THz": 650.0, "log10_of_the_rate_per_second": {"r²SCAN": 2.6, "HSE06": 2.1, "DD-PBE0": 2.1, "HISS": 1.0, "HSE06, relaxed": 2.3}, "range_in_decades": 1.7, "H's_rate_over_D's": 3.6}, "400 °C": {"prefactor_THz": 300.0, "log10_of_the_rate_per_second": {"r²SCAN": 5.0, "HSE06": 4.6, "DD-PBE0": 4.6, "HISS": 3.7, "HSE06, relaxed": 4.7}, "range_in_decades": 1.3, "H's_rate_over_D's": 2.6}}}]}, {"charge": "−1", "start": {"hydrogen_is": "H on metal", "hydrogen": [{"nearest_O_Å": 2.335, "its_metals": "In at 1.87 Å (5 O), In at 1.95 Å (6 O)", "Bader_charge_e": -0.43}]}, "search": "22 relaxations at neighbouring places, 12 NEBs and 19 saddles", "ionising": "It can give electrons to the conduction band, as it becomes a hydroxyl. In r²SCAN the lowest such way found has its top 0.35 eV over the start. That is only an upper bound, and has no rate, since the band lies well over its true edge at this k-point. That way is lower than any hop that was found at this charge, so in r²SCAN it would probably ionise first.", "hops": [{"hop": "H moves among the metals", "saddles_on_the_way": 2, "H_moves_Å": [3.21], "film's_change": {"furthest_move": "O by 0.63 Å", "move_over_0.5_Å": "2 O and 1 In", "bonds_broken": "1 In–O", "bonds_made": "2 In–O"}, "saddle": {"its_unstable_mode_moves_most": "H", "hydrogen": [{"nearest_O_Å": 2.359, "its_metals": "In at 1.87 Å (5 O), In at 1.99 Å (4 O)", "Bader_charge_e": -0.42}], "atoms_within_3.5_Å_of_the_moving_H_xyz": "H 0.00 0.00 0.00; In 0.64 -0.18 1.75; In -1.26 0.29 -1.51; O 0.23 1.80 -1.50; O -0.34 -2.24 0.68; O -1.34 0.53 1.95; O 0.35 -0.83 -2.30; O 2.16 1.04 0.66; In 1.96 0.66 -1.51; O -2.87 -0.67 -0.65; In 0.34 -2.77 -1.35; In -2.40 -2.18 0.75; In -1.68 2.56 1.45", "imaginary_wavenumber_cm⁻¹": 80}, "end": {"hydrogen_is": "H on metal", "hydrogen": [{"nearest_O_Å": 2.394, "its_metals": "In at 1.84 Å (5 O), In at 2.12 Å (5 O)", "Bader_charge_e": -0.41}]}, "end_over_the_start_eV": {"r²SCAN": -0.32, "HSE06": -0.28, "DD-PBE0": -0.29, "HISS": -0.22, "HSE06, relaxed": -0.3}, "barrier_eV": {"r²SCAN": 0.4, "HSE06": 0.39, "DD-PBE0": 0.4, "HISS": 0.42, "HSE06, relaxed": 0.38}, "barrier's_range_across_methods": {"eV": 0.04, "percent_of_their_mean": 10}, "zero-point_change_eV": -0.02, "rates": {"100 °C": {"prefactor_THz": 3.8, "log10_of_the_rate_per_second": {"r²SCAN": 7.2, "HSE06": 7.2, "DD-PBE0": 7.2, "HISS": 6.8, "HSE06, relaxed": 7.4}, "range_in_decades": 0.5, "H's_rate_over_D's": 1.2}, "250 °C": {"prefactor_THz": 3.4, "log10_of_the_rate_per_second": {"r²SCAN": 8.7, "HSE06": 8.7, "DD-PBE0": 8.7, "HISS": 8.4, "HSE06, relaxed": 8.8}, "range_in_decades": 0.4, "H's_rate_over_D's": 1.1}, "400 °C": {"prefactor_THz": 3.2, "log10_of_the_rate_per_second": {"r²SCAN": 9.5, "HSE06": 9.6, "DD-PBE0": 9.5, "HISS": 9.3, "HSE06, relaxed": 9.6}, "range_in_decades": 0.3, "H's_rate_over_D's": 1.1}}}]}], "note_on_the_runs": "A run of rough relaxations has up to four, with the time of all and the steps of the longest.", "run_times": ["rough r²SCAN relaxations of a search, in our DFT code, 11 runs (156 atoms): 156 to 1,130 s each on 4 vCPUs (AMD EPYC, Intel Xeon).", "rough r²SCAN bands, with their saddles and descents, in our DFT code, 43 runs (156 atoms): 377 to 7,480 s each on 4 vCPUs (AMD EPYC, Intel Xeon).", "r²SCAN saddle search and single point, in our DFT code, 5 runs (156 atoms): 565 to 1,598 s each on 8 vCPUs (Intel Xeon).", "single points in HSE06, DD-PBE0, HISS, with the search for lower states, in our DFT code, 8 runs (156 atoms): 36 to 54 s each on one H100.", "HSE06 saddle search and single point, in our DFT code, 4 runs (156 atoms): 27 to 30 s each on one H100.", "r²SCAN relaxation and single point, in our DFT code, 4 runs (156 atoms): 475 to 805 s each on 8 vCPUs (Intel Xeon).", "HSE06 relaxation and single point, in our DFT code, 4 runs (156 atoms): 20 to 22 s each on one H100.", "the whole cell's rough r²SCAN force constants, by finite differences, in our DFT code, 6 runs (156 atoms): 4,440 to 5,565 s each on 16 vCPUs (AMD EPYC 9755).", "the whole cell's rough r²SCAN force constants, by finite differences, in our DFT code (156 atoms): 153 s on one H100.", "single points in r²SCAN, HSE06, DD-PBE0, HISS, with the search for lower states, in our DFT code, 2 runs (156 atoms): 49 to 59 s each on one H100."]}